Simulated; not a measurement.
{"material": "amorphous B₄₀Mo₃₁W₁₉Si₁₀", "nominal_atomic_percent": {"B": 40.0, "Mo": 31.0, "Si": 10.0, "W": 19.0}, "how_its_cells_were_made": "The learned potential PET-MAD-S 1.6 cooled 6 melts of about 100 atoms (starting temperature 4000 to 4500 K) at 110 to 120 K/ps, with its pressure corrected to DFT's, to 45% of their starting temperature, and then to 300 K in a few ps. VASP, in r²SCAN at one k-point, without spin, then relaxed each glass's atoms and volume at 0 K. So fast a quench leaves more disorder than a real glass has, and the composition may really crystallise or unmix.", "cell": "Number 5 of 6. One cell's values scatter about the glass's.", "atoms_in_the_cell": {"B": 40, "Mo": 31, "Si": 10, "W": 19}, "structure": {"method": "A learned potential's quench, relaxed in r²SCAN by VASP.", "cubic_cell_side_angstrom": 10.553, "positions_angstrom": {"B": [[4.96, 2.51, 9.89], [0.59, 8.61, 8.65], [1.9, 8.08, 4.08], [2.67, 4.35, 0.54], [6.21, 5.52, 9.32], [2.14, 4.78, 2.1], [1.52, 10.0, 8.47], [1.25, 1.3, 8.57], [6.18, 10.45, 1.13], [5.6, 1.42, 8.58], [2.61, 2.85, 6.31], [10.37, 6.01, 7.41], [4.94, 6.03, 5.21], [2.55, 0.39, 9.4], [6.06, 7.32, 5.25], [3.86, 9.92, 1.48], [8.17, 3.38, 6.92], [9.18, 5.25, 10.12], [9.52, 2.05, 7.01], [8.7, 10.3, 3.74], [1.36, 1.84, 3.66], [10.34, 4.78, 8.66], [2.62, 7.32, 6.96], [8.72, 0.82, 9.71], [6.53, 4.56, 2.99], [6.52, 3.07, 1.93], [6.68, 2.96, 6.12], [2.15, 4.44, 5.5], [0.82, 7.32, 7.54], [7.5, 7.87, 7.94], [4.34, 0.94, 4.1], [2.71, 0.51, 0.77], [1.34, 2.7, 7.49], [8.09, 9.43, 7.32], [3.47, 2.88, 0.08], [5.05, 6.86, 9.64], [5.06, 4.65, 4.1], [7.16, 7.77, 2.01], [5.56, 5.88, 0.48], [5.42, 8.5, 8.97]], "Mo": [[7.46, 1.16, 2.57], [3.8, 7.97, 5.19], [4.62, 0.07, 10.0], [7.73, 8.19, 4.11], [2.5, 10.48, 3.26], [9.06, 2.95, 9.04], [6.89, 1.7, 10.52], [7.32, 4.46, 0.46], [8.76, 2.04, 4.94], [5.96, 2.66, 4.06], [6.08, 9.14, 6.54], [5.39, 6.63, 7.39], [8.67, 3.85, 2.97], [7.07, 5.1, 5.3], [10.27, 4.05, 6.41], [0.6, 3.94, 3.77], [1.12, 6.88, 2.25], [3.59, 9.27, 7.77], [4.58, 1.52, 1.83], [8.21, 5.63, 8.08], [7.48, 1.15, 7.4], [9.91, 10.54, 8.07], [9.18, 7.71, 6.39], [0.44, 0.68, 0.07], [1.92, 2.5, 1.65], [8.97, 6.43, 1.74], [10.32, 0.84, 2.72], [0.3, 6.64, 9.76], [4.08, 4.72, 9.38], [3.08, 5.7, 3.83], [5.45, 9.73, 3.26]], "Si": [[0.14, 4.61, 1.24], [3.3, 10.43, 5.58], [9.49, 8.81, 9.89], [0.23, 9.06, 1.37], [9.2, 2.32, 0.97], [3.5, 8.13, 2.66], [9.5, 10.19, 5.64], [9.39, 6.07, 4.25], [7.0, 0.24, 4.98], [2.94, 7.02, 8.95]], "W": [[0.9, 1.43, 5.73], [1.08, 6.45, 5.43], [6.27, 3.58, 8.27], [1.23, 3.36, 9.72], [7.24, 9.74, 9.36], [3.34, 6.43, 0.89], [2.01, 5.03, 7.68], [3.21, 2.87, 4.18], [5.37, 8.36, 0.74], [4.53, 4.18, 1.85], [5.6, 6.62, 3.05], [8.26, 9.51, 1.51], [4.49, 4.14, 6.29], [10.32, 8.68, 3.75], [7.51, 7.14, 10.19], [1.23, 9.1, 6.24], [3.42, 2.22, 8.33], [2.32, 8.92, 10.5], [4.95, 1.46, 6.35]]}}, "density": {"method": "The volume that VASP's r²SCAN gave after the learned potential's quench.", "known_error": "Against 31 measured amorphous metals it was 3% high on average, and its root-mean-square error in a change was 9%.", "g_per_cm3": 10.1}, "resistivity": {"method": "Calculated by the Kubo–Greenwood formula, in r²SCAN without spin, by our plane-wave PAW DFT code, at 500 eV on a shifted 3×3×3 mesh. The formula's delta function is broadened to a half-width of 0.1 eV at 1/e of its height. The conductivity is averaged over the axes. The structure is VASP's relaxed one, with no thermal motion, so the temperature enters only by the Fermi function. Spin–orbit coupling, localisation beyond the cell, and a real sample's impurities, voids and surfaces are left out.", "known_error": "It narrowly missed our bar on 93 measured amorphous metals with under 40% of Mn, Fe and Co. It was about 10% low on average, and the root-mean-square error of the logarithm was 26% (32% among films), against 53% for one constant. By a split made afterwards, the 71 that are based on transition metals give 21% against 28%, with 83% of clearly different pairs in the right order, where our bar is 85%. All ten that measure over 300 µΩ cm came out at 0.4 to 0.7 of that. Only one of the 93 held nitrogen, and none was a boride or phosphide of an early transition metal.", "cautions": ["Some of these results are doubtful; see the notes after them."], "at_300_k_microohm_cm": 180.0, "at_other_broadenings_microohm_cm": {"0.05 eV": 189.0, "0.2 eV": 173.0, "0.4 eV": 161.0}, "notes_on_the_results": {"cautions": ["In this cell, the program found no broadening at which the conductivity is level at 300 K.", "Among the checked alloys that were calculated at 100 to 200 µΩ cm, one constant did as well as this method (22%), so a small difference from another such alloy may not be real."]}}, "density_of_states": {"method": "Our sums over the same levels, in r²SCAN without spin, by our plane-wave PAW DFT code, each broadened by exp(−x²/s²) with s = 0.15 eV, and counting both spins.", "known_error": "It wasn't checked against measurements. A measured Sommerfeld coefficient is larger than the bare one, by the electrons' coupling to vibrations and spins.", "at_the_fermi_level_per_ev_and_atom": 0.41}, "run_times": ["r²SCAN ground state and Kubo–Greenwood sums in our DFT code (100 atoms): 107 s on 16 vCPUs (AMD EPYC)."]}